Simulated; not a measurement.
{"formula": "Pt2VAl", "space_group": "P4/mmm", "property": "magnetocrystalline anisotropy and orbital moments", "method": {"name": "r²SCAN with spin–orbit coupling, in the projected form, by second variation, summed by tetrahedra", "program": "dft", "known_error": "On 20 ferromagnetic metals in our tests, given their measured structures and orders, it had the measured easy direction for 16 and the anisotropy constant within a factor of two for 10, but another order can reverse its sign. r²SCAN has no unique form for spins that can tilt. On 60 random magnets with small cells, in the DFT code but with smearing, older PAW data and coarser k-meshes, the spin–orbit part in its multicollinear form, which we trust less, differed from the projected form's by a median of 21%, and had the other sign for 6. In the projected form, second variation came within 10% of self-consistent runs for 56 of the 58 of those that had both."}, "notes": ["In the calculated order, spins are opposed in all of the V–V pairs at 2.82 Å and in none at 3.99 Å. The real crystal's pattern can be another.", "With so heavy an element, second variation can be a third off a self-consistent result.", "The anisotropy is for 0 K, and includes the dipolar energy. We haven't tested the orbital moments against measurements.", "The remaining notes are on the crystal's structure and ground state.", "r²SCAN can give a metal moments that are too large, or that the real one lacks, and can choose the wrong order."], "values": {"anisotropy_constant_MJ_per_m3": -1.72, "anisotropy_energy_meV_per_magnetic_atom": -0.62, "easy_plane_at_right_angles_to": "c", "direction_is_clear_of_the_k_point_error": true, "orbital_moments_μB": {"spins along c": {"V": -0.014, "Al": -0.003}, "spins along a": {"V": 0.037, "Al": -0.002}}}, "structure": {"cell": {"a": 2.818, "c": 7.279}, "sites": [["Pt", "2g", 0, 0, 0.2686], ["V", "1c", 0.5, 0.5, 0], ["Al", "1d", 0.5, 0.5, 0.5]], "relaxed_in": "r²SCAN", "starting_structure": "a calculated one from the Alexandria database"}, "ground_state": {"method": "r²SCAN", "program": "dft", "energy_above_hull_meV_per_atom": 31, "magnetic_order": "antiferromagnetic"}, "notes_on_the_results": {"notes": ["Spin–orbit coupling is added to the collinear state by second variation. In r²SCAN the spin moments within atomic spheres are V ±1.84 μB.", "The spins lie in the plane at right angles to c. Along c they cost 0.62 meV per magnetic atom more, so K = −1.72 MJ/m³, to within about 0.07 from the k-points and how they are summed.", "In meV per magnetic atom, the energy along a less that along c is made of −0.63 from spin–orbit coupling in second variation with smearing, −0.01 from removing the smearing and +0.02 from the dipolar fields between the atoms (without a sample's shape). Half the change in each element's spin–orbit energy is Pt −0.80, V +0.18, Al +0.00. That splits what two elements cause together equally between them, and would add up to the first part if second order were exact.", "Orbital moments are means over a site's atoms, projected on orthogonalised (Löwdin) atomic orbitals, in second variation, and positive where parallel to the atom's spin.", "The dipolar part is summed over the spin density of the run without spin–orbit coupling. It leaves out each atom's field on itself, taking an atom to be all the points that lie nearest to it.", "In its projected form, r²SCAN sees the spin density only along the direction that is being tested, so a tilt of the spins away from that direction has no exchange field.", "The finest k-mesh has 3,456 points. The directions' energies are summed on it by tetrahedra, which have no smearing but converge more slowly with the k-mesh. The density, the spin and orbital moments and the elements' shares have a Gaussian smearing of 0.1 eV. The PAW data and the cutoff, of 627 eV, are the defaults of the DFT code."]}, "run_times": {"this_property": ["r²SCAN single point (8 atoms, 432 k-points, spin-polarised): 23 s on 4 vCPUs (Intel Xeon).", "NumPy and SciPy, dipolar sum over the spin density: 4 s on 4 vCPUs (Intel Xeon).", "r²SCAN single point with force-theorem magnetic anisotropy, continued from the converged state (8 atoms, 432 k-points, 3,456-point k-mesh for the non-self-consistent bands, spin-polarised): 3.2 min on 4 vCPUs (Intel Xeon).", "Together these used 14 vCPU-minutes."]}}